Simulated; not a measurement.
{"formula": "C18H14CuN8", "space_group": "P-1", "property": "orbital make-up of the electronic states", "method": {"name": "r²SCAN+rVV10, with Löwdin's projections of the states", "program": "our DFT code", "known_error": "In our tests on 61 crystals, our DFT code and VASP agreed within 0.05 eV on a centre and 1 point on a share nine times in ten, but another choice of orbitals often changes a share by 10 to 60% of itself, and typically moves a centre by 0.1 eV, or by 0.3 for an early metal's d and 0.7 for a metal's p."}, "notes": ["Our DFT code projects the states on free atoms' orbitals, made orthogonal by Löwdin's method, and our own script averages over energy, so counts and shares are approximate.", "A shell's centre is the mean energy of the middle 80% of its filled states, over all its element's atoms, and its marks are the means around their 10% and 90% points. Its count includes its share of the bonds, so a formally empty shell has one too.", "Energies are from the valence-band top, and states are counted down to −12 eV. A shell may have gaps between its marks, so its centre is a mean and needn't be a level. Weight in a distant band can pull a mark far out, and the centre too.", "The shares of the highest filled and the lowest empty state are means over any states that are degenerate with them. Those within 0.3 eV can differ, since a flatter band nearby can outweigh that state.", "The rest of the states lies in shells that aren't named, such as most elements' outer s, or in no orbital, as between the atoms. Most metals' empty p shells aren't projected on, so their neighbours' counts and shares take in part of that weight.", "The remaining notes are on the crystal's structure and ground state.", "Without a U, the gap in r²SCAN+rVV10 of a compound with moments on an open d shell can be several times too narrow.", "r²SCAN+rVV10 can choose the wrong magnetic order, or give one to a crystal that really has none."], "caution": "Some of these results are doubtful; see the notes after them.", "values": {"filled_shells": {"Cu 3d": {"electrons_per_atom": 9.2, "centre_eV": -1.95, "lower_mark_eV": -4.6, "upper_mark_eV": -0.3}, "C 2p": {"electrons_per_atom": 2.7, "centre_eV": -4.8, "lower_mark_eV": -9.7, "upper_mark_eV": -1.2}, "N 2p": {"electrons_per_atom": 3.8, "centre_eV": -3.82, "lower_mark_eV": -9.1, "upper_mark_eV": -0.5}, "H 1s": {"electrons_per_atom": 0.7, "centre_eV": -5.86, "lower_mark_eV": -10.1, "upper_mark_eV": -3.2}}, "shares_within_0.3_eV_of_the_valence_band_top_percent": {"N 2p": 49, "Cu 3d": 35, "C 2p": 6, "H 1s": 1, "the rest": 9}, "shares_within_0.3_eV_of_the_conduction_band_bottom_percent": {"Cu 3d": 62, "N 2p": 19, "C 2p": 2, "H 1s": 2, "the rest": 15}, "shares_of_the_highest_filled_state_percent": {"Cu 3d": 68, "N 2p": 16, "C 2p": 5, "the rest": 11}, "shares_of_the_lowest_empty_state_percent": {"Cu 3d": 62, "N 2p": 19, "H 1s": 2, "C 2p": 2, "the rest": 15}, "other_spins_edge_below_the_valence_band_top_eV": 0.16, "other_spins_edge_above_the_conduction_band_bottom_eV": 1.0, "top_and_bottom_have_opposite_spins": false}, "structure": {"cell": {"a": 6.805, "b": 7.316, "c": 9.614, "alpha": 106.85, "beta": 105.08, "gamma": 95.49}, "sites": [["Cu", "1a", 0, 0, 0], ["C", "2i", 0.1962, 0.6362, 0.8927], ["C", "2i", 0.2005, 0.1882, 0.3321], ["C", "2i", 0.2349, 0.3255, 0.8718], ["C", "2i", 0.2729, 0.726, 0.3841], ["C", "2i", 0.2785, 0.6219, 0.2465], ["C", "2i", 0.3543, 0.2497, 0.4703], ["C", "2i", 0.4268, 0.074, 0.2021], ["C", "2i", 0.411, 0.8693, 0.6642], ["C", "2i", 0.4437, 0.7793, 0.5249], ["N", "2i", 0.1303, 0.7779, 0.9298], ["N", "2i", 0.206, 0.1734, 0.8873], ["N", "2i", 0.2343, 0.1007, 0.1992], ["N", "2i", 0.277, 0.4873, 0.8454], ["H", "2i", 0.0433, 0.2084, 0.3247], ["H", "2i", 0.1318, 0.7786, 0.3957], ["H", "2i", 0.1455, 0.5932, 0.1476], ["H", "2i", 0.3159, 0.3185, 0.5734], ["H", "2i", 0.2607, 0.9011, 0.6703], ["H", "2i", 0.45, 0.0019, 0.0941], ["H", "2i", 0.4128, 0.5624, 0.227]], "relaxed_in": "r²SCAN+rVV10", "starting_structure": "a measured one from the Crystallography Open Database"}, "ground_state": {"method": "r²SCAN+rVV10", "program": "our DFT code", "energy_above_hull_meV_per_atom": 297, "magnetic_order": "ferromagnetic", "kind_of_order_is_decided_in_this_method": false}, "notes_on_the_results": {"notes": ["What a shell has below the lowest energy that is counted, as in the 2s bands of N, O and F, is left out, so its count can be short. That limit may run through a band here, so the marks and centres of H 1s may depend on it.", "The remaining notes are on the crystal's structure and ground state.", "Its volume ends 8% smaller and its cell's a ends 6% shorter than in the measured structure from which it began. The calculation leaves out thermal and zero-point expansion.", "The magnetic order is undecided, since the lowest states are too close to rank with confidence."]}, "run_times": {"this_property": ["Our DFT code, r²SCAN+rVV10 single point with density of states (41 atoms, 48 k-points, 504-point k-mesh for the density of states, spin-polarised): 3.4 min on 16 vCPUs (AMD EPYC)."]}}